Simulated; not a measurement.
{"film": "amorphous In–Ga–Zn oxide (In:Ga:Zn = 3:2:1)", "defect": "one added H", "method": "Plane-wave PAW DFT in VASP 6.6.1, with the potentials In_d, Ga_d_GW, Zn, O and H, at 450 eV, in a periodic amorphous cell of about 72 metal atoms, made self-consistent at the one k-point (¼, ¼, ¼). Each run begins with a rough one in PBEsol, which in a charged cell gives a BRMIX warning, as it starts from neutral atoms. Every run is a single point at a structure that r²SCAN relaxed in our DFT code, in a cell that a learned potential had quenched. A defect's structure is a minimum from a search about one site. It needn't be the lowest there, nor its charge the stable one. The cell has one defect for about 100 O, and a uniform background cancels any charge. Its O are matched to the perfect film's by the least movement, which also names any vacant site, and a distance from the defect is from the nearest of that site and its H. r²SCAN and LAK are meta-GGAs, and HSE06 is a screened hybrid. A shift is a core electron's binding energy, as XPS sees it, less its element's mean in the perfect cell. An initial-state shift has no hole, and is that of the depth of r²SCAN's 1s level, for the metals too. A shift with the hole comes from the cost in total energy of taking an electron from one atom's O 1s, In 3d, Ga 2p or Zn 2p shell and out of the cell, while the valence electrons relax, without spin, and the atoms and the other core electrons are held. That cost less the 1s level's depth is set against its mean over eight O, or two atoms of that metal, drawn at random from the perfect cell, and the difference is added to the initial-state shift. A defect's cell is aligned with the perfect one on the levels of the half of the atoms that lie furthest from the defect. The atoms described are any hydroxyl's O, the nearest metal to any H on metal and, where electrons are trapped, the nearby metal or pair of metals whose spheres gain most s electrons in r²SCAN. Beside an H, those must also match the metals that hold the electrons in our DFT code. If that leaves no O or no metal, the most changed one is added, which is that within 4 Å whose 1s level the defect moves most, up or down. In, Ga and Zn count as bonded to O within 2.65, 2.35 and 2.5 Å, and to H within 2.45, 2.2 and 2.25, and H to O within 1.3.", "film's_making": "The film is modelled by 8 cubic, periodic and stoichiometric cells of 174 atoms, with no surface and no hydrogen of their own. A learned potential cooled each from a melt, at 10 K/ps from 1,900 to 700 K, at no pressure. r²SCAN relaxed the cells to zero pressure, though a cube keeps a shear stress of about 1 GPa, and aged them: it put a vacancy (neutral, and +2) or a proton at each O, or a hydride beside each metal atom, relaxed, undid that and relaxed again, and kept any form that was over 0.04 eV lower with no O–O or metal–metal bond. A wider search can still find lower ones. A sputtered or ALD film isn't made so, and its structure may differ.", "known_errors": "An initial-state shift can have the wrong sign beside a defect: in our first 450 or so defects, r²SCAN's hole added 0.4 to 1.0 eV at a hydroxyl, and took 0.3 to 1.0 eV from a metal with trapped electrons, 0.2 ± 0.1 from a hydride's metal and 0.1 ± 0.2 from an O beside a vacancy. Beside a charged defect that was alone, with no free carriers, the shifts would be roughly 0.2 eV higher for each positive charge and lower for each negative one, which can be 100% of them, and that isn't added. The few drawn atoms leave the zero of the shifts with a hole unsure by about 0.04 eV, or 8% of a shift of 0.5 eV. In five defects' cells, a cutoff of 600 eV or four k-points moved r²SCAN's shifts by at most 0.01 eV, or 2% of their mean size. Between gases, such shifts were within about 5% of those of PySCF with all electrons, though each metal had only two or three gases. No larger cell was tried, and no second code has repeated a film.", "lab_check": "Against hydroxyls' measured O 1s shifts in eight crystalline hydroxides and oxyhydroxides, r²SCAN's were 14% (0.16 eV) off on average, mostly too small, which passes our bar of 25%. LAK's and HSE06's were 12% off. In amorphous InGaZnO₄, ZnGa₂O₄ and ZnAl₂O₄, seven separations of O 1s from a metal's line, less the same in that metal's own oxide, were 92% (0.23 eV) off in r²SCAN, which misses that bar, though the sources themselves scatter by 0.1 to 0.3 eV. The shifts of metal–metal bonds in GaSe and InSe had the right sign and were 33% too small, but are too few for a test. No shift at a vacancy or a hydride was checked.", "series": "XPS shifts: added H atoms in amorphous In–Ga–Zn oxide (In:Ga:Zn = 3:2:1)", "cell": {"name": "cell 1, site 157", "atoms_with_no_defect": "In36 Ga24 Zn12 O102", "side_Å": 13.07, "film's_density_g/cm³": 6.15}, "charge": "−1", "hydrogen_is": "H on metal", "atoms_within_4_Å_of_the_defect_or_described_below,_by_their_numbers_in_this_cell,_xyz_in_Å": "H 174: 0.00 0.00 0.00; In 17: -0.92 0.36 1.41; O 79: -2.02 -0.35 -1.54; O 168: 2.39 -1.17 0.62; O 110: 0.96 0.83 2.46; O 118: 0.20 1.59 -2.26; Zn 65: 1.22 -2.53 -0.29; O 145: 1.62 -1.41 -1.98; In 23: 2.81 0.08 -1.20; Ga 47: -1.47 0.93 -2.68; Ga 36: -1.56 -2.04 -1.93; O 77: -3.01 0.49 1.08; Ga 42: 2.26 -0.45 2.30; O 88: -1.56 -1.62 2.36; O 157: -0.90 3.16 0.66; Zn 70: -0.28 3.18 -1.20; O 128: -0.46 -3.22 -1.06; O 121: 3.13 1.85 -0.08; O 99: -1.53 1.08 3.35; O 85: -2.58 2.28 -1.95", "about_this_form": ["This form came from a search for H on metal, which usually isn't the lowest at this charge: in r²SCAN a hydroxyl beside a metal–metal bond is often lower."], "atoms": [{"line": "O 1s of atom 110", "is": "the most changed O within 4 Å", "neighbours_(and_how_many_O_each_metal_has)": "Ga at 1.82 Å (4 O), In at 2.11 Å (6 O), In at 2.21 Å (4 O)", "from_the_defect_Å": 2.77, "in_the_perfect_film": "Ga at 1.85 Å (4 O), In at 2.08 Å (5 O), In at 2.25 Å (6 O)", "moved_from_there_Å": 0.28, "initial-state_shift_in_r²SCAN_eV": -0.58, "of_which_the_change_from_the_perfect_film_eV": -0.71, "shift_with_the_hole_eV": {"r²SCAN": -0.55, "LAK": -0.53, "HSE06": -0.59}}, {"line": "In 3d of atom 17", "is": "the nearest metal to an H on metal", "neighbours": "O at 2.12, 2.15, 2.21 and 2.28 Å; H at 1.73 Å; nearest metal In at 3.28 Å", "from_the_defect_Å": 1.73, "in_the_perfect_film": "O at 2.03, 2.08, 2.12, 2.33 and 2.36 Å; nearest metal In at 3.28 Å", "moved_from_there_Å": 0.29, "initial-state_shift_in_r²SCAN_eV": -0.33, "of_which_the_change_from_the_perfect_film_eV": -0.68, "shift_with_the_hole_eV": {"r²SCAN": -0.44, "LAK": -0.46, "HSE06": -0.52}}], "other_atoms_within_4_Å": {"columns": "the atom (and its neighbours), its distance from the defect in Å, its initial-state shift in r²SCAN, and the change in that from the perfect film, in eV", "rows": ["O 79 (InGa2, was Ga2) 2.56 -0.34 -0.33", "O 168 (In2GaZn) 2.73 -0.01 -0.08", "O 118 (Ga2Zn) 2.77 0.16 0.00", "Zn 65 (5 O) 2.83 -0.43 -0.07", "O 145 (In2Zn) 2.91 -0.62 -0.03", "In 23 (5 O) 3.05 0.14 -0.03", "Ga 47 (4 O) 3.20 -0.27 -0.16", "Ga 36 (4 O) 3.22 -0.06 -0.02", "O 77 (In3) 3.24 -0.68 -0.39", "Ga 42 (4 O) 3.25 -0.36 -0.20", "O 88 (In4) 3.26 -0.42 -0.12", "O 157 (InGaZn, was In2GaZn) 3.35 0.14 -0.33", "Zn 70 (4 O) 3.41 0.19 -0.06", "O 128 (Ga2Zn2) 3.43 0.32 -0.11", "O 121 (In2Ga) 3.64 0.52 -0.02", "O 99 (In4) 3.84 -0.56 -0.10", "O 85 (In2Ga) 3.96 0.23 -0.11"]}, "initial-state_shifts_in_r²SCAN_of_the_cell's_102_O": {"mean_change_from_the_perfect_film_of_the_12_within_4_Å_eV": -0.19, "greatest_eV": {"here": 0.85, "at_the_same_sites_in_the_perfect_film": 1.12}, "number_over_+0.8_eV": {"here": 1, "at_the_same_sites_in_the_perfect_film": 1}}, "rough_addition_to_the_shifts_beside_the_defect_if_it_were_alone,_with_no_background_or_free_carriers,_as_a_point_charge_in_the_film's_calculated_static_permittivity_eV": -0.18, "mean_seconds_for_one_hole_on_16_vCPUs,_with_the_last_two_starting_from_r²SCAN's_orbitals": {"the start in PBEsol": 328, "r²SCAN": 595, "LAK": 912, "HSE06": 3114}, "run_times": ["r²SCAN ground state, with core levels and field gradients, in VASP, 2 runs (174 to 175 atoms): 724 to 734 s each on 16 vCPUs (AMD EPYC, Intel Xeon).", "single points with a core hole in r²SCAN, then LAK, then HSE06, in VASP, 2 runs (175 atoms): 4,235 to 5,669 s each on 16 vCPUs (AMD EPYC).", "LAK ground state, with core levels and field gradients, in VASP (175 atoms): 586 s on 16 vCPUs (Intel Xeon).", "HSE06 ground state, with core levels and field gradients, in VASP (175 atoms): 4,691 s on 16 vCPUs (Intel Xeon)."]}